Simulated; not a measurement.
{"fragment": "Hf(HBr)(NH)Br3", "formula": "HfH2NBr4", "face": "HfN(100)", "about": "Part of a network of reactions for the thermal atomic layer deposition of HfN on itself. The slab was cut from the crystal at rev-vdW-DF2's lattice (a = 4.529 Å), and is 6.9 Å thick, with its lowest 50% of atoms held and Hf and N outermost. In rev-vdW-DF2 it had the lowest surface energy of 6 endings with the film's own formula, of 6 low-index faces that aren't polar, each in its smallest cell. In rev-vdW-DF2's tests of this slab with Cl, CO and an adatom, a finer k-mesh than the energies' moved an energy of adsorption by up to 0.02 eV (1.1%), a wider cell (where the site was the same) by 0.01 eV (0.6%), and more held layers by 0.07 eV (3.0%), where the percentages are of those energies' mean size. Its low work function can bring the program's warning of density in the vacuum, but 7.5 Å more vacuum moved the energies of NH₃, NH₂ and Br by at most 0.001 eV (0.1% of their binding). Vibrations are taken on a rigid slab, so by the reduced mass the stretch of a bond to one of its N, other than H's, can be a quarter or more too low.", "method": "Plane-wave PAW DFT. rev-vdW-DF2 made the structures and vibrations, from starts that learned potentials proposed, and r²SCAN+rVV10, optB88-vdW and RPBE are single points on those structures. optB88-vdW is close kin to rev-vdW-DF2, so their agreement shows little, and RPBE has no dispersion, so it binds large fragments too weakly. A star marks what is adsorbed. Each fragment is alone in its cell on a clean face, where a film that grows is crowded and rough. Energies are electronic, with no zero-point energy unless they say so. The slab is Hf40N40, with its lowest 40 atoms held, in a cell of 1.03 nm² by 25 Å, with a dipole correction. Its k-mesh is 2×2 shifted for structures and 3×3 for energies, which are extrapolated from a Gaussian smearing of 0.2 eV. Each energy had a search for lower electronic states. rev-vdW-DF2's also tested for a magnet, and the other methods have spin only where it found one. Free molecules and solids were relaxed in rev-vdW-DF2 too, in cells and meshes of their own, and each method has one cutoff for them and the slab. Atoms count as bonded within 1.22 times the sum of their covalent radii plus 0.1 Å, and hollows of different stacking aren't told apart. Wavenumbers are with the slab held still, so by the reduced mass the stretch of a bond to one of its atoms is too low, by up to about half where that atom is much the lighter.", "search": "The learned potential PET-MAD relaxed 112 starts, which were made by docking it at random sites. It then tried 96 changes to the lowest. Another learned potential relaxed 144 more starts. DFT relaxed 2 of the proposed structures.", "known_errors": ["Against 9 binding energies of H, O and small molecules on Ru, Rh and Ir, derived from measurements, the mean absolute error was 0.33 eV (29% of the mean size) in rev-vdW-DF2, 0.49 (43%) in r²SCAN+rVV10, 0.33 (29%) in optB88-vdW and 0.29 (25%) in RPBE. In rev-vdW-DF2, all of them were too strong. RPBE's error is mostly that of NH₃ and two alkanes, which it binds too weakly or not at all. In rev-vdW-DF2, 7 differences between them of over 0.2 eV (0.61 on average) were 25% off, and 100% had the right sign. So rev-vdW-DF2 missed our pass mark (0.2 eV and 25%, with differences under 50% off and 85% right in sign). Trends between faces are barely tested. No measured case had a halogen, a precursor or a large ligand, or was on Mo or a compound.", "In all 26 whole reactions that were checked against tabulated enthalpies (of metal halides, carbonyls and RuO₄), all four methods put the way from the gaseous precursor to the film too far uphill, by a mean 1.6 to 1.9 eV a molecule (47% to 57% of the mean size). Their spread doesn't show this error, and how it's shared among the steps is unknown.", "A random 75 early fragments were searched again, about three times as hard and from another seed. In rev-vdW-DF2 that found a state over 0.1 eV lower (3% of a mean formation energy) in 6 of them, by at most 0.8 eV. The larger ones among them had had about 50 to 65 starts on PET-MAD, where later ones have 112."], "first_starts_that_became_something_else_on_PET-MAD": {"Hf(NH)Br4* + H*": 47, "Hf(NH2)Br4*": 10, "Hf(NH)Br3* + Br* + H*": 7, "Hf(NH)Br3* + HBr*": 3, "others": 5}, "formation_energy_eV": {"reaction": "Hf(solid) + 4 HBr(g) + NH3(g) → Hf(HBr)(NH)Br3* + 2.5 H2(g)", "rev-vdW-DF2": -9.54, "r²SCAN+rVV10": -10.59, "optB88-vdW": -10.09, "RPBE": -7.45, "range": "3.14 eV, 33% of their mean size (1.05 eV without RPBE)", "signs": "agree"}, "in_rev-vdW-DF2": {"bonded": "Hf to 4 Hf and 1 N; Br to 1 Hf (×3); N to 1 Hf", "bonds_to_the_slab_Å": {"Hf1–N(s)": [2.15], "Hf1–Hf(s)": [3.08, 3.26, 3.28, 3.34], "Br4–Hf(s)": [2.77], "Br5–Hf(s)": [2.77], "Br6–Hf(s)": [2.77], "N7–Hf(s)": [2.11]}, "own_bonds_Å": {"Hf1–Br2": 3.01, "Br2–H3": 1.44, "Hf1–Br4": 2.69, "Hf1–Br5": 2.79, "Hf1–Br6": 2.7, "Hf1–N7": 1.99, "N7–H8": 1.02}, "bader_charge_e": -1.13, "bader_charges_e": {"Hf1": 1.96, "Br2": -0.12, "H3": 0.15, "Br4": -0.66, "Br5": -0.69, "Br6": -0.67, "N7": -1.43, "H8": 0.35}, "work_function_eV": {"clean": 2.87, "with_it": 3.16}, "d_band_centre_of_the_bonded_atoms_when_clean_eV": 1.44, "largest_move_of_a_slab_atom_Å": 0.25, "wavenumbers_cm-1": "33 35 45 55 60 74 80 91 113 121 126 139 143 151 175 182 206 322 451 464 608 636 2425 3423", "poses_and_their_eV_above_it_on_the_structures_mesh": [["Hf to 4 Hf and 1 N; Br to 1 Hf (×3); N to 1 Hf", 0.0], ["Hf to 4 Hf and 1 N; Br to 1 Hf (×3); N to 1 Hf", 0.66]], "structure_Å": "Hf1 0.00 0.00 2.26; Br2 -0.20 0.17 5.26; H3 -0.79 -1.14 5.43; Br4 1.32 2.31 2.71; Br5 2.46 -1.24 2.73; Br6 -1.05 -2.45 2.71; N7 -1.78 0.87 2.20; H8 -2.45 1.19 2.90; Hf(s) 1.16 2.01 -0.03; Hf(s) 2.18 -1.10 -0.02; Hf(s) -1.97 0.97 0.10; Hf(s) -0.92 -2.15 -0.04; N(s) 0.09 -0.06 0.11"}, "run_times": ["a search for a fragment's poses with the learned potential PET-MAD (88 atoms): 545 s on 16 vCPUs (AMD EPYC).", "relaxations with a learned potential, and not DFT (88 atoms): 35 s on one shared H100.", "rev-vdW-DF2 relaxation of a slab, 3 runs (80 to 88 atoms): 41 to 451 s each on 16 vCPUs (AMD EPYC).", "rev-vdW-DF2 single point on a slab, with a search for lower electronic states, 3 runs (80 to 88 atoms): 50 to 641 s each on 16 vCPUs (AMD EPYC, Intel Xeon).", "r²SCAN+rVV10 single point on a slab, with a search for lower electronic states, 2 runs (80 to 88 atoms): 176 to 185 s each on 16 vCPUs (AMD EPYC).", "optB88-vdW single point on a slab, with a search for lower electronic states, 2 runs (80 to 88 atoms): 68 to 96 s each on 16 vCPUs (AMD EPYC, Intel Xeon).", "RPBE single point on a slab, with a search for lower electronic states, 2 runs (80 to 88 atoms): 47 to 60 s each on 16 vCPUs (AMD EPYC).", "rev-vdW-DF2 force constants of an adsorbate by finite differences in the DFT code, 2 runs (88 atoms): 447 to 548 s each on 16 vCPUs (AMD EPYC)."]}